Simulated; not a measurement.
{"formula": "Ca2Cu(Te2O4F2)(TeO3)2", "space_group": "P-1", "property": "orbital make-up of the electronic states", "method": {"name": "r²SCAN+U (U = 3 eV on Cu), with Löwdin's projections of the states", "program": "our DFT code", "known_error": "In our tests on eleven compounds of Cr to Ni, VASP's U, which acts on other orbitals than our DFT code's, gave the d states 1 to 9 points more of the valence edge, in one made the lowest empty state another band's, and moved the d states' centre up by up to 0.4 eV and the anion's p down by up to 0.6 in the five where those were compared, while another choice of orbitals often changes a share by 10 to 60% of itself."}, "notes": ["Our DFT code projects the states on free atoms' orbitals, made orthogonal by Löwdin's method, and our own script averages over energy, so counts and shares are approximate.", "A shell's centre is the mean energy of the middle 80% of its filled states, over all its element's atoms, and its marks are the means around their 10% and 90% points. Its count includes its share of the bonds, so a formally empty shell has one too.", "What a shell has below the lowest energy that is counted, as in the 2s bands of N, O and F, is left out, so its count can be short.", "Energies are from the valence-band top, and states are counted down to −12 eV, or −17 for Te 5s. A shell may have gaps between its marks, so its centre is a mean and needn't be a level. Weight in a distant band can pull a mark far out, and the centre too.", "The U lowers the filled states of the shell that it acts on and raises the empty ones, so these figures depend on its size.", "The shares of the highest filled and the lowest empty state are means over any states that are degenerate with them. Those within 0.3 eV can differ, since a flatter band nearby can outweigh that state.", "The rest of the states lies in shells that aren't named, such as most elements' outer s, or in no orbital, as between the atoms. Most metals' empty p shells aren't projected on, so their neighbours' counts and shares take in part of that weight.", "The empty d shell of Ca is projected on for the shares, and not for the counts.", "The d shell of Ca is wide enough to take in part of the neighbours' states, so its weight in the filled states can be too high.", "These states are calculated without spin–orbit coupling, which would split Te 5p.", "The remaining notes are on the crystal's structure and ground state.", "In our tests on ten oxides and oxychlorides of divalent Cu, the gap in r²SCAN with a U missed measured ones by 0.4 eV on average, and was from 1.0 too narrow to 0.4 too wide.", "r²SCAN+U can choose the wrong magnetic order, or give one to a crystal that really has none."], "caution": "The crystal's structure or ground state is in some doubt; see the notes after the results.", "values": {"filled_shells": {"Cu 3d": {"electrons_per_atom": 9.2, "centre_eV": -3.31, "lower_mark_eV": -5.4, "upper_mark_eV": -1.5}, "Te 5s": {"electrons_per_atom": 1.3, "centre_eV": -7.99, "lower_mark_eV": -10.2, "upper_mark_eV": -0.9}, "Te 5p": {"electrons_per_atom": 1.9, "centre_eV": -4.01, "lower_mark_eV": -5.8, "upper_mark_eV": -1.1}, "O 2p": {"electrons_per_atom": 5.1, "centre_eV": -2.4, "lower_mark_eV": -5.5, "upper_mark_eV": -0.6}, "F 2p": {"electrons_per_atom": 5.6, "centre_eV": -3.17, "lower_mark_eV": -5.2, "upper_mark_eV": -1.7}}, "shares_within_0.3_eV_of_the_valence_band_top_percent": {"O 2p": 70, "Cu 3d": 9, "Te 5p": 7, "Te 5s": 7, "F 2p": 3, "Ca 3d": 1, "the rest": 3}, "shares_within_0.3_eV_of_the_conduction_band_bottom_percent": {"Cu 3d": 62, "O 2p": 27, "Te 5p": 4, "the rest": 6}, "shares_of_the_highest_filled_state_percent": {"O 2p": 72, "Cu 3d": 12, "Te 5p": 5, "Te 5s": 5, "F 2p": 2, "Ca 3d": 1, "the rest": 3}, "shares_of_the_lowest_empty_state_percent": {"Cu 3d": 62, "O 2p": 27, "Te 5p": 4, "Ca 3d": 1, "the rest": 6}}, "structure": {"cell": {"a": 5.374, "b": 7.245, "c": 9.089, "alpha": 66.74, "beta": 77.46, "gamma": 75.79}, "sites": [["Ca", "2i", 0.1852, 0.0946, 0.5881], ["Cu", "1a", 0, 0, 0], ["Te", "2i", 0.3495, 0.5412, 0.6596], ["Te", "2i", 0.3854, 0.169, 0.1246], ["O", "2i", 0.1065, 0.0296, 0.1784], ["O", "2i", 0.1615, 0.7897, 0.5537], ["O", "2i", 0.3241, 0.3999, 0.526], ["O", "2i", 0.3365, 0.0511, 0.8742], ["O", "2i", 0.4299, 0.1495, 0.3273], ["F", "2i", -0.0155, 0.5507, 0.2073]], "relaxed_in": "r²SCAN+U (U = 3 eV on Cu)", "starting_structure": "a calculated one from the Open Quantum Materials Database"}, "ground_state": {"method": "r²SCAN+U", "program": "our DFT code", "energy_above_hull_meV_per_atom": 44, "magnetic_order": "antiferromagnetic"}, "notes_on_the_results": {"notes": ["The remaining notes are on the crystal's structure and ground state.", "The crystal's relaxation moved far from the starting structure.", "The electrons with a U may settle in several states, and this is the lowest that a search found in this cell."]}, "run_times": {"this_property": ["Our DFT code, r²SCAN+U single point with density of states, 2 runs (38 atoms, 36 k-points, 378-point k-mesh for the density of states, spin-polarised): 4.0 to 4.1 min each on 16 vCPUs (AMD EPYC).", "Of these, the runs added for the analysis of the shells (methods run: r²SCAN+U) used 66 vCPU-minutes.", "Of these, the runs added for the analysis of the band edges (methods run: r²SCAN+U) used 65 vCPU-minutes.", "A calculation may also rest on runs that weren't added for it."]}}